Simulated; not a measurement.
{"material": "A free film of antipolar orthorhombic (Pbca) Hf0.5Zr0.5O2 with (100) faces, 6 layers of cations thick, at its crystal's own lattice, with 2 × (O replaced by NH) on each face of the cell", "series": ["A free film of antipolar orthorhombic (Pbca) Hf0.5Zr0.5O2 with (100) faces, 6 layers of cations thick, at its crystal's own lattice, with both faces ended alike. What changes is the ending.", "A free film of Hf0.5Zr0.5O2 with faces that come from the fluorite cube's {100}, 6 layers of cations thick, at its crystal's own lattice, with 2 × (O replaced by NH) on each face of the cell. What changes is the phase and its face.", "A free film of a compound in the phase antipolar orthorhombic (Pbca) with (100) faces, 6 layers of cations thick, at its crystal's own lattice, with 2 × (O replaced by NH) on each face of the cell. What changes is the compound.", "A free film of antipolar orthorhombic (Pbca) Hf0.5Zr0.5O2 with (100) faces, 6 layers of cations thick, at its crystal's own lattice, with n × (O replaced by NH) on each face of the cell. What changes is the number n."], "method": "Plane-wave PAW DFT in VASP 6.6.1, with static nuclei and a 600 eV cutoff, on a neutral periodic film of Zr6Hf6O20N4H4 with 14 Å of vacuum and a dipole correction. It was cut from the crystal's r²SCAN+rVV10 structure (indexed on a cell of 10.023, 5.238 and 5.063 Å at 90.0°, 90.0° and 90.0°), with a face of 5.063 × 5.238 Å at 90.0°. Hf and Zr fill alternate planes, which cross the film. Energies are on a 2×2 k-mesh that is shifted off Γ. Levels are on a 2×2 one with Γ, which can miss a band's edge, and so are HSE06's energies, as differences from r²SCAN+rVV10's. One-shot HSE06 is HSE06's energy and levels on r²SCAN+rVV10's orbitals, without self-consistency. There is no vibrational energy, substrate or electrode. The learned potential PET-MAD, with an electrostatic term of ours, relaxed 645 arrangements of a face on 1 cut of the crystal, with the inside held, and then 41 whole films. It also relaxed 12 starts made from the forms that like films take at another thickness or strain, in a smaller cell or in a like compound, or from its own with Hf and Zr exchanged. With steps from PET-MAD, r²SCAN+rVV10 relaxed 5 structures, and this is the lowest that keeps the phase. The others ended +0.08, +0.12, +0.15 and +0.24 eV from it. No larger cell was searched, and no other phase unless this film or a like one fell into it. Every atom was free, with no symmetry. The other functionals' values are single points on that structure and on its crystal's. By our own marks, a film keeps its phase if at most a twentieth of its middle layers' bonds break, as few are new, and as vectors they lie within 0.35 Å of the crystal's on average. A bond that moves by over 1.2 Å counts as broken.", "known_errors": ["We have no measured energy for this sort of ending.", "The crystals' ionisation energies in HSE06, one-shot or self-consistent, against 9 from photoemission on oxides and GaN: 7% off on average (our mark is 10%), and 3 are too large in size; the changes between them are 71% off (mark 50%), and 24 of 27 go the right way. This missed our marks.", "A search with twice the effort, from another seed, found a lower form, by over 0.02 J/m², in 3 of 34 films with an ending or moved ions that keep their phase. The largest gain was 0.09 J/m², or 8% of their mean surface energy.", "The records give the forms so found, but a film with no such start may have missed as much.", "With hydrogen on the faces, the levels depend on which of several nearly tied arrangements is lowest. In 33 of our first 94 watered films with several forms, those within 0.1 eV of each other differed by over 0.5 eV in the vacuum's step, and by up to 1.9 eV, or 30% of an ionisation energy.", "In PBEsol, Quantum ESPRESSO's energies for each area differ from VASP's by 1.1% on average, in 82 of our bare films.", "On average over the 306 of our bare Hf0.5Zr0.5O2 films that had both, one-shot HSE06 differs from self-consistent HSE06 by 0.2% in the energy for each area, +0.05 eV (+0.6%) in the ionisation energy and +0.13 eV (+2.4%) in the gap."], "doubts": ["Some of these results are doubtful; see the notes after them."], "thickness_at_the_crystal's_density_nm": 1.5, "r²SCAN+rVV10_phase": "Of the 40 bonds that its middle has as cut, it has broken 0, and it has made 0 new. As vectors they lie 0.03 Å from the crystal's. The coordination there is 6.9. So it keeps its phase.", "energies": {"about": "The film's energy over that of its crystal and the gases, for the area of its two faces, so it's their mean. The cell takes up 4 NH3 and gives off 4 H2O, as free molecules at 0 K.", "surface_energy_J_per_m2": {"r²SCAN+rVV10": 3.328, "r²SCAN": 3.115, "PBEsol": 2.776, "LDA": 2.967, "one-shot HSE06": 2.843, "HSE06": 2.837, "spread_as_percent_of_the_main_value": 17}, "the_compound's_usual_phase": "monoclinic (P2₁/c)", "the_film's_energy_over_that_phase's_crystal_and_the_gases_meV_per_cation": {"r²SCAN+rVV10": 939.9, "r²SCAN": 900.5, "PBEsol": 806.9, "LDA": 845.6, "one-shot HSE06": 839.2, "HSE06": 838.2}, "its_own_crystal's_part_of_that_meV_per_cation": {"r²SCAN+rVV10": 21.6, "r²SCAN": 40.9, "PBEsol": 40.9, "LDA": 26.8, "one-shot HSE06": 54.8, "HSE06": 55.4}, "coverage": "7.54 × (O replaced by NH) per nm²", "energy_of_the_change_from_the_bare_film_eV": {"for": "each (O replaced by NH)", "r²SCAN+rVV10": 0.906, "r²SCAN": 0.936, "PBEsol": 0.784, "LDA": 0.758, "one-shot HSE06": 0.823, "HSE06": 0.823, "methods_agree_on_the_sign": "yes"}}, "r²SCAN+rVV10_stress": {"about": "The film's stress beyond its crystal's, as the mean of its two faces. It's positive where a face would shrink, and x is along the cell's first axis.", "surface_stress_N_per_m": {"xx": -5.59, "yy": -1.15, "xy": 0.0}}, "levels_eV": {"the_top's_vacuum_over_the_bottom's": {"r²SCAN+rVV10": 0.0, "r²SCAN": 0.0, "PBEsol": 0.0, "LDA": 0.0, "HSE06": 0.0}, "about_the_edges": "Against the vacuum beside each face. The film's own edges are its last filled and first empty levels, wherever in the film they lie. The crystal's edges are those of the bulk, placed by the mean potential at the middle layers' cations, so they leave out surface states and confinement.", "the_film's_own_edges": {"r²SCAN+rVV10": {"top": {"ionisation_energy": 5.64, "electron_affinity": 1.9}, "bottom": {"ionisation_energy": 5.64, "electron_affinity": 1.91}, "gap": 3.73}, "one-shot HSE06": {"top": {"ionisation_energy": 6.26, "electron_affinity": 1.55}, "bottom": {"ionisation_energy": 6.27, "electron_affinity": 1.55}, "gap": 4.71}, "HSE06": {"top": {"ionisation_energy": 6.23, "electron_affinity": 1.58}, "bottom": {"ionisation_energy": 6.23, "electron_affinity": 1.58}, "gap": 4.65}}, "the_crystal's_edges": {"r²SCAN+rVV10": {"top": {"ionisation_energy": 6.3, "electron_affinity": 1.82}, "bottom": {"ionisation_energy": 6.3, "electron_affinity": 1.82}, "gap": 4.48}, "one-shot HSE06": {"top": {"ionisation_energy": 7.06, "electron_affinity": 1.35}, "bottom": {"ionisation_energy": 7.06, "electron_affinity": 1.35}, "gap": 5.71}, "HSE06": {"top": {"ionisation_energy": 6.98, "electron_affinity": 1.36}, "bottom": {"ionisation_energy": 6.98, "electron_affinity": 1.36}, "gap": 5.62}}, "change_in_the_crystal's_ionisation_energy_from_the_bare_film_as_the_faces'_mean": {"r²SCAN+rVV10": -1.54, "one-shot HSE06": -1.54, "HSE06": -1.61, "methods_agree_on_the_sign": "yes"}}, "r²SCAN+rVV10_structure": {"about": "Coordinations are Hoppe's effective ones, with their weighted bond lengths. An anion's charge is Bader's, with its hydrogens'. A face's anions are those down to 1.2 Å under its outer layer of cations.", "space_group_within_0.05_A": "P2_1", "its_cut_leaves_two_like_faces": true, "the_crystal": {"coordination": 6.9, "bond_A": 2.141, "bader_charge_e": 2.67, "anions": ["8 O on 3 cations at 2.11 Å, -1.33 e", "8 O on 4 cations at 2.18 Å, -1.34 e"]}, "layers_of_cations_from_the_top": {"coordination": [5.6, 6.7, 6.9, 6.9, 6.7, 5.6], "bond_A": [2.101, 2.147, 2.143, 2.143, 2.147, 2.101], "bader_charge_e": [2.5, 2.62, 2.67, 2.67, 2.62, 2.5]}, "spacings_between_them_A": [2.186, 2.691, 2.309, 2.691, 2.186], "their_changes_from_the_crystal's_percent": [-5.5, -0.3, -0.2, -0.3, -5.5], "each_face's_anions_and_any_foreign_ones_inside": {"top": ["1 NH2 on 2 cations at 2.28 Å, -0.62 e", "1 O on 2 cations at 2.00 Å, -1.28 e", "2 O on 4 cations at 2.21 Å, -1.38 e"], "bottom": ["1 NH2 on 2 cations at 2.28 Å, -0.62 e", "1 O on 2 cations at 2.00 Å, -1.28 e", "2 O on 4 cations at 2.21 Å, -1.38 e"], "inside": ["2 N on 4 cations at 2.10 Å, -1.64 e"]}, "cell_A": [[5.063, 0.0, 0.0], [0.0, 5.238, 0.0], [0.0, 0.0, 30.6]], "fractional_positions": {"H": "0.4002 0.2296 0.7709; 0.6846 0.3763 0.7632; 0.8163 0.8751 0.2367; 0.1012 0.7287 0.2291", "N": "0.5231 0.3042 0.7480; 0.5006 0.2453 0.6571; 0.9995 0.7452 0.3429; 0.9775 0.8032 0.2519", "O": "0.0295 0.2163 0.7347; 0.4928 0.7566 0.6760; 0.9954 0.7338 0.6735; 0.0014 0.2498 0.6520; 0.8672 0.8803 0.5961; 0.3666 0.6276 0.5950; 0.3647 0.1258 0.5686; 0.8671 0.3809 0.5672; 0.4998 0.7361 0.5077; 0.0041 0.7595 0.5076; 0.4961 0.2595 0.4923; 0.0003 0.2361 0.4922; 0.6330 0.8809 0.4327; 0.1354 0.6258 0.4313; 0.1335 0.1275 0.4049; 0.6328 0.3802 0.4038; 0.4988 0.7497 0.3479; 0.5047 0.2338 0.3264; 0.0074 0.2565 0.3239; 0.4713 0.7169 0.2652", "Zr": "0.7562 0.0517 0.6973; 0.7408 0.5310 0.6251; 0.7462 0.0320 0.5380; 0.7540 0.5321 0.4619; 0.7594 0.0310 0.3749; 0.7440 0.5516 0.3026", "Hf": "0.2525 0.4437 0.6968; 0.2525 0.9616 0.6262; 0.2442 0.4623 0.5374; 0.2560 0.9623 0.4626; 0.2476 0.4615 0.3737; 0.2477 0.9436 0.3031"}}, "notes_on_the_results": {"doubts": ["The bare film that its change counts from is only metastable, 0.36 J/m² over one that has left the phase, in r²SCAN+rVV10."]}, "run_times": ["a crystal's r²SCAN+rVV10 relaxation in VASP, with steps from PET-MAD, 2 runs (12 to 24 atoms): 255 to 776 s each on 16 vCPUs (AMD EPYC).", "a search of the faces with the learned potential PET-MAD, 5 runs (36 to 40 atoms): 137 to 232 s each on 16 vCPUs (AMD EPYC, Intel Xeon).", "a film's r²SCAN+rVV10 relaxation in VASP, with steps from PET-MAD, 9 runs (36 to 40 atoms): 501 to 1,099 s each on 16 vCPUs (AMD EPYC, Intel Xeon).", "relaxations with the learned potential PET-MAD, 8 runs (36 to 40 atoms): 33 to 100 s each on 8 vCPUs (AMD EPYC, Intel Xeon).", "a film's single points in VASP, in r²SCAN+rVV10, r²SCAN, PBEsol and the LDA, with Bader's charges by critic2, 2 runs (36 to 40 atoms): 619 to 654 s each on 16 vCPUs (AMD EPYC).", "a film's one-shot HSE06 single point in VASP, after one in r²SCAN+rVV10, 2 runs (36 to 40 atoms): 341 to 395 s each on 16 vCPUs (AMD EPYC, Intel Xeon).", "a film's HSE06 single point in VASP, after one in r²SCAN+rVV10, 2 runs (36 to 40 atoms): 1,711 to 2,266 s each on 32 vCPUs (AMD EPYC, Intel Xeon).", "a crystal's single points in VASP, in r²SCAN+rVV10, r²SCAN, PBEsol and the LDA, with Bader's charges by critic2 (24 atoms): 262 s on 8 vCPUs (Intel Xeon).", "a crystal's one-shot HSE06 single point in VASP, after one in r²SCAN+rVV10, 2 runs (24 atoms): 183 to 281 s each on 16 vCPUs (AMD EPYC, Intel Xeon).", "a crystal's HSE06 single point in VASP, after one in r²SCAN+rVV10, 3 runs (12 to 24 atoms): 929 to 4,930 s each on 32 vCPUs (AMD EPYC).", "a crystal's single points in VASP, in r²SCAN+rVV10, r²SCAN, PBEsol and the LDA, with Bader's charges by critic2, 2 runs (12 to 24 atoms): 322 to 505 s each on 16 vCPUs (AMD EPYC).", "a crystal's one-shot HSE06 single point in VASP, after one in r²SCAN+rVV10 (12 atoms): 210 s on 8 vCPUs (AMD EPYC).", "a molecule's r²SCAN+rVV10 relaxation in VASP, and its single points in the other functionals, 2 runs (3 to 4 atoms): 344 to 457 s each on 16 vCPUs (AMD EPYC, Intel Xeon)."]}